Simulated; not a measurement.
{"formula": "Y9In3N2", "space_group": "P-3m1", "property": "magnetic ground state among collinear orders", "method": {"name": "r²SCAN", "program": "dft", "known_error": "On metals with no moment on V to Ni or in an f shell in our tests, it told rightly whether a magnet has a net moment or is an antiferromagnet in 4 of 7, gave moments to 7 of 18 that have no magnetic order, and made weak magnets' moments several times too large."}, "notes": ["The moments are spins alone, and a site's is that within a sphere whose radius is about 0.4 of its atom's shortest bond.", "A label such as Y2 counts that element's sites, in the structure's order.", "The polarisation is averaged over about 0.1 eV."], "caution": "Some of these results are doubtful; see the notes after them.", "values": {"magnetic_order": "ferromagnetic", "kind_of_order_is_decided_in_this_method": true, "net_moment_μB_per_formula_unit": 1.88, "magnetisation_T": 0.064, "site_moments_μB": {"Y2": 0.08}, "spin_polarisation_at_fermi_level_percent": 30, "list_of_orders": [{"order": "parallel spins", "energy_meV_per_magnetic_atom": 0}, {"order": "no moments", "energy_meV_per_magnetic_atom": 4.1}]}, "structure": {"cell": {"a": 6.845, "c": 8.401}, "sites": [["Y", "3e", 0.5, 0, 0], ["Y", "6i", 0.1703, 0.8297, 0.3288], ["In", "1a", 0, 0, 0], ["In", "2d", "1/3", "2/3", 0.6656], ["N", "2d", "1/3", "2/3", 0.1629]], "relaxed_in": "r²SCAN", "starting_structure": "a calculated one from the Alexandria database"}, "ground_state": {"method": "r²SCAN", "program": "dft", "energy_above_hull_meV_per_atom": 41}, "notes_on_the_results": {"notes": ["By their coarse meshes of k-points, the list's energies can be several meV off.", "DFT often gives a metal weak moments that the real one lacks, so this one's may not be real.", "This is the lowest state found from seven collinear starts. The list's distances and energies, per magnetic atom, are from rougher runs with fewer k-points, on the structure relaxed from parallel spins. With the two compared states relaxed and with the full k-points, the best other state lies 4.0 meV per magnetic atom higher. Most of the moment lies outside the spheres of the atoms that count as magnetic, so these energies aren't couplings between those atoms' spins. The atoms that count as magnetic here are 2/3 of the Y."]}}